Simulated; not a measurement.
{"material": "amorphous InGaZnO₄", "defect": "Sn in place of In", "method": "These results are calculated by density functional theory, in the hybrid HSE06 unless a key names another functional. The film is modelled by 6 periodic cells, with no surface, which were chosen from 8 for a low energy and a wide gap. First the learned potential PET-MAD-S 1.6 quenched them from the melt at about 60 K/ps, with springs to keep hot anions from pairing. r²SCAN then aged each by keeping whichever of over 100 local disturbances lowered it, and r²SCAN+rVV10 relaxed it to zero stress. Plain r²SCAN then relaxed its atoms once more. Each site is a random In atom of a cell. The film only relaxes about the defect, and isn't melted or annealed with it, so an impurity that was there during growth may be bonded otherwise. Our plane-wave PAW DFT code relaxed each charge at fixed volume and spin, first in r²SCAN (500 eV) from distorted starts and from the neighbouring charges' structures, and then in HSE06 (450 eV) from the best of those, at the k-point (¼, ¼, ¼), with Γ too for the band edges. Spin–orbit coupling and zero-point motion are left out. Charged cells have Kumagai and Oba's correction, and vertical levels that of Gake et al., both in our own code, with the film's dielectric constants from perturbation theory in r²SCAN, at Γ in one to three of its cells.", "known_error": "In our tests, mostly on vacancies, H and main-group guests in oxides and nitrides, a site's thermodynamic level in HSE06 moved by 0.05 eV in VASP at the same structures (root mean square), by 0.2 in a cell four times as large, and by 0.2 with 60% more starts, which moved a mean of six sites by 0.1. Most hardly moved, and a few by 1 eV or more. Those starts moved HSE06's vertical levels by 0.4 eV, and formation energies in both HSE06 and r²SCAN by 0.2, apart from two sites in Si₃N₄. Where we compared them, HSE06's gaps of such cells lay from about 1.5 eV under measured ones (SiO₂ and AlN) to about 1 over (Nb₂O₅), so whether a level near an edge is in a real film's gap isn't settled.", "check_against_measurements": "In HSE06, eleven vertical levels in amorphous oxides were 0.9 eV from measured absorption, photoemission and detrapping energies (root mean square), which misses our bar of 0.6, though an absorption also has the attraction that these leave out. The error in a change was 1.2 eV, against 2.1 for predicting none. HSE06's thermodynamic levels in two silicate glasses failed against redox potentials in melts: under 80% of pairs were in order, and changes were worse than predicting none. A melt compensates each charge and these cells don't, and the errors follow the defect's charge, by about 1 eV for each unit.", "definitions": "A level is the Fermi level at which two relaxed charges are equal in energy, whatever barrier lies between them. A vertical level keeps the atoms of its first charge, and has no attraction between electron and hole. Each method's edges are its own highest filled and lowest empty levels of the same cell with nothing added. They can be tail states, and they and the film's own traps can lie on the miscoordinated atoms that a fast quench leaves. U is the level at which a charge gains an electron less that at which it loses one. It is given only at sites where every carrier is on or beside the defect, and the spin on the Sn changes in both steps with no bond between anions made or broken, so its mean needn't be the difference of the mean levels. A carrier counts as spread if under about half of it lies in a sphere of 15 atoms' volume. So small a cell can't hold a shallow, hydrogen-like state. A state with no unpaired electron is spin-restricted. Each method has its own state of each charge, which is the lowest that it found, except that one with a spread carrier has to be 0.7 eV lower to count, and one with a carrier trapped elsewhere 0.5 eV. Charges that weren't tried can be lower, as the film itself can trap further carriers. A bond is any contact within 0.45 Å of the covalent radii's sum that no third atom bridges at over 80°. Formation energies have the Fermi level at the method's own valence edge, and exchange atoms with grey Sn and tetragonal In. They leave out what the glass itself gained, where undoing the defect shows a gain. If the Sn held all the change, its formal valence would be the charge plus 3. An atom's spin or share is that in its Voronoi cell.", "charges_tried": ["+1", "0", "−1"], "site": "4 of 6", "place_angstrom": [9.68, 1.56, 0.81], "bonds_of_the_In_that_was_there_in_r2scan": "O at 2.02, O at 2.03, O at 2.27, O at 2.32, O at 2.44 Å", "the_host_cells_atoms_by_number_of_bonds_in_r2scan": {"Ga": {"4": 9, "5": 5, "6": 1}, "In": {"5": 5, "6": 10}, "O": {"3": 24, "4": 36}, "Zn": {"4": 11, "5": 4}}, "structure_before_relaxing_made_from_the_r2scan_host": {"lattice_angstrom": [[10.903, -0.011, -0.027], [-0.012, 10.698, -0.102], [-0.027, -0.1, 10.955]], "positions_angstrom": {"Ga1": [5.69, 5.49, 4.15], "Ga2": [9.83, 1.01, 4.79], "Ga3": [9.52, 4.23, 11.1], "Ga4": [4.11, -0.54, 3.29], "Ga5": [3.78, 9.61, 0.17], "Ga6": [2.34, 6.7, 9.95], "Ga7": [9.78, 8.36, 5.24], "Ga8": [8.16, 7.44, -0.08], "Ga9": [10.02, 4.22, 5.88], "Ga10": [1.46, 1.82, 6.13], "Ga11": [1.55, 4.39, 7.52], "Ga12": [-0.01, 6.71, 0.47], "Ga13": [7.14, 2.9, 5.71], "Ga14": [5.01, 8.21, 5.47], "Ga15": [5.27, 1.11, 8.09], "In16": [8.59, 1.51, 8.51], "In17": [2.72, 9.09, 8.07], "In18": [6.26, 4.55, 12.26], "In19": [7.21, 10.22, 10.59], "In20": [3.75, 6.66, 1.92], "In21": [1.58, 0.93, 1.96], "In22": [7.14, 10.53, 5.3], "In23": [7.26, 4.57, 8.95], "In24": [11.16, 9.44, 10.3], "In25": [0.88, 8.36, 2.6], "In26": [9.12, 5.59, 3.28], "In27": [4.13, 5.8, 7.1], "In28": [4.2, 4.17, -1.23], "In29": [3.87, 2.98, 3.33], "O30": [9.85, 7.59, 10.16], "O31": [3.21, 2.49, 10.66], "O32": [10.76, 5.06, 7.33], "O33": [8.02, 0.63, 1.49], "O34": [9.54, 3.87, 1.92], "O35": [7.96, 1.67, 4.49], "O36": [6.08, 3.6, 10.45], "O37": [9.01, 0.54, 6.68], "O38": [3.69, 0.23, 8.37], "O39": [5.23, 7.38, 3.78], "O40": [9.3, 10.7, 9.89], "O41": [10.69, 9.85, 1.39], "O42": [1.63, 2.57, 7.81], "O43": [3.7, 7.79, 6.78], "O44": [4.45, 4.93, 2.85], "O45": [3.91, 9.66, 4.97], "O46": [2.21, 10.51, 0.02], "O47": [7.72, 8.63, 1.25], "O48": [5.56, 3.63, 4.93], "O49": [2.52, 4.99, 6.0], "O50": [9.61, 8.48, 7.1], "O51": [2.04, 9.99, 3.12], "O52": [8.32, 4.37, 5.25], "O53": [5.74, 2.71, 2.07], "O54": [2.07, 6.73, 3.03], "O55": [0.3, 5.04, -0.19], "O56": [-0.04, 4.95, 4.36], "O57": [3.71, 8.11, 9.82], "O58": [3.05, 5.4, 11.16], "O59": [10.59, 1.43, 3.07], "O60": [8.25, 6.23, 7.98], "O61": [0.65, 8.06, 4.85], "O62": [8.11, 5.48, 10.88], "O63": [6.79, 0.59, 8.94], "O64": [1.24, 7.59, 8.7], "O65": [5.65, 6.68, 0.85], "O66": [0.68, 2.01, 0.3], "O67": [3.73, 1.06, 2.41], "O68": [1.96, 3.17, 2.44], "O69": [5.79, 6.15, 5.9], "O70": [6.55, 8.85, 6.33], "O71": [7.79, 3.18, 7.49], "O72": [5.41, 5.67, 8.77], "O73": [10.7, 2.55, 5.58], "O74": [2.7, 5.26, 8.66], "O75": [1.02, 10.36, 8.58], "O76": [4.71, 2.93, 8.02], "O77": [8.9, 2.84, 10.13], "O78": [7.13, 5.43, 2.98], "O79": [0.73, 0.15, 5.84], "O80": [7.06, 8.27, 9.62], "O81": [9.15, 9.87, 4.26], "O82": [2.93, 2.13, 5.09], "O83": [6.08, 10.27, 3.39], "O84": [8.66, 7.05, 4.75], "O85": [10.09, 7.01, 2.05], "O86": [5.94, 1.32, 6.31], "O87": [4.17, 8.82, 1.79], "O88": [1.47, 7.77, 0.44], "O89": [5.23, 10.69, 0.02], "Zn90": [7.69, 8.19, 7.76], "Zn91": [10.29, 6.86, 8.16], "Zn92": [1.55, 6.1, 4.72], "Zn93": [0.2, 3.35, 3.21], "Zn94": [1.78, 3.77, 0.58], "Zn95": [10.51, 10.23, 7.29], "Zn96": [5.43, 7.18, 9.97], "Zn97": [4.33, 2.7, 6.2], "Zn98": [8.96, 9.74, 2.29], "Zn99": [1.98, 9.57, 5.04], "Zn100": [7.74, 6.07, 6.13], "Zn101": [6.83, 1.35, 2.84], "Zn102": [2.18, 1.23, 9.48], "Zn103": [4.72, 1.74, 0.7], "Zn104": [6.16, 8.3, 2.34], "Sn105": [9.68, 1.56, 0.81]}}, "gap_in_hse06_ev": 2.78, "gap_in_r2scan_ev": 1.63, "levels": [{"charges": "+1/0", "above_valence_edge_in_hse06_ev": 3.58, "below_conduction_edge_in_hse06_ev": -0.8, "above_valence_edge_in_r2scan_ev": 2.6, "notes_on_hse06": ["Here it lies above the conduction edge, so charge 0 is at best metastable."]}, {"charges": "0/−1", "above_valence_edge_in_hse06_ev": 2.68, "below_conduction_edge_in_hse06_ev": 0.11, "above_valence_edge_in_r2scan_ev": 1.91, "notes_on_hse06": ["Here neither charge is the lowest anywhere in the gap."]}, {"charges": "+1/−1", "above_valence_edge_in_hse06_ev": 3.13, "below_conduction_edge_in_hse06_ev": -0.35, "above_valence_edge_in_r2scan_ev": 2.25, "notes_on_hse06": ["Here it lies above the conduction edge, so charge −1 is at best metastable."]}], "vertical_levels": [{"from_charge": "0", "to_charge": "+1", "above_valence_edge_in_hse06_ev": 1.85, "below_conduction_edge_in_hse06_ev": 0.93}, {"from_charge": "−1", "to_charge": "0", "above_valence_edge_in_hse06_ev": 1.37, "below_conduction_edge_in_hse06_ev": 1.42}], "u_by_charge_in_hse06_ev": {"0": -0.9}, "states_in_hse06": [{"charge": "+1", "unpaired_electrons": 0, "lowest_of_the_charges_tried_at_fermi_levels": "throughout the gap", "formation_energy_in_r2scan_ev": -1.54, "correction_included_in_hse06_ev": 0.15, "bonds_of_the_added_Sn": "O at 1.92, O at 1.97, O at 2.01, O at 2.10, O at 2.12 Å", "unpaired_electrons_tried_in_either_method": [0], "starts": {"HSE06": 2, "r²SCAN": 8}, "largest_force_ev_per_angstrom": 0.018, "relaxed_positions_of_atoms_that_moved_over_0.15_angstrom": {"Ga3": [10.0, 3.61, 11.18], "Ga8": [7.99, 7.43, -0.14], "Ga12": [-0.26, 6.62, 0.51], "In18": [6.51, 4.58, 12.18], "In20": [3.88, 6.69, 1.99], "In21": [1.73, 1.07, 1.9], "In23": [7.45, 4.56, 9.05], "In24": [11.17, 9.27, 10.19], "O33": [7.82, 0.94, 1.27], "O41": [10.52, 9.74, 1.33], "O44": [4.28, 4.98, 3.09], "O55": [0.41, 5.02, -0.03], "O58": [3.17, 5.49, 11.2], "O59": [10.53, 1.3, 2.99], "O66": [0.2, 2.12, 0.45], "O71": [7.62, 3.15, 7.49], "O73": [10.75, 2.57, 5.35], "O76": [4.56, 2.77, 8.07], "O77": [8.97, 3.16, 9.77], "O85": [10.02, 7.14, 2.15], "O88": [1.28, 7.71, 0.45], "O89": [5.15, 10.8, -0.06], "Zn94": [2.04, 4.06, 0.74], "Zn98": [9.05, 8.94, 2.5], "Zn102": [2.34, 1.29, 9.25], "Zn103": [4.82, 1.89, 0.66], "Sn105": [9.74, 0.86, 1.1]}}, {"charge": "0", "unpaired_electrons": 1, "carriers": "on or beside the defect", "formation_energy_in_r2scan_ev": 1.06, "bonds_of_the_added_Sn": "O at 2.00, O at 2.06, O at 2.12, O at 2.18, O at 2.30 Å", "atoms_with_most_spin": [{"atom": "Sn105", "spin": 0.34}, {"atom": "O66", "spin": 0.14, "from_the_added_atom_angstrom": 2.2, "bonds": "Ga at 1.88, Zn at 2.06, Sn at 2.18 Å"}, {"atom": "O33", "spin": 0.11, "from_the_added_atom_angstrom": 2.0, "bonds": "Zn at 1.92, Sn at 2.00, In at 2.15, Zn at 2.24 Å"}], "other_minima": [{"uncorrected_energy_over_this_in_hse06_ev": -0.33, "unpaired_electrons": 1, "carriers": "some spread over the cell"}], "unpaired_electrons_tried_in_either_method": [1], "starts": {"HSE06": 3, "r²SCAN": 19}, "largest_force_ev_per_angstrom": 0.033, "relaxed_positions_of_atoms_that_moved_over_0.15_angstrom": {"Ga3": [10.23, 3.89, 10.77], "Ga6": [1.97, 6.45, 10.04], "Ga8": [7.96, 7.47, -0.16], "Ga12": [-0.36, 6.6, 0.63], "In16": [8.47, 1.63, 8.45], "In23": [7.4, 4.62, 9.05], "In24": [11.23, 9.28, 10.31], "In25": [1.01, 8.25, 2.67], "In26": [9.15, 5.84, 3.28], "O30": [9.7, 7.71, 10.29], "O32": [10.82, 5.11, 7.19], "O34": [10.21, 4.85, 1.54], "O40": [9.21, 10.93, 9.88], "O41": [10.61, 10.23, 1.21], "O55": [0.3, 5.48, -0.79], "O57": [3.56, 8.11, 9.95], "O59": [10.55, 1.65, 2.95], "O62": [7.99, 5.58, 10.94], "O66": [0.48, 2.53, 0.16], "O71": [7.51, 3.22, 7.46], "O76": [4.54, 2.83, 8.0], "O77": [8.98, 3.27, 9.65], "O80": [6.91, 8.33, 9.55], "O85": [9.98, 7.51, 2.22], "O88": [1.24, 7.67, 0.58], "Zn93": [0.27, 3.57, 3.02], "Zn94": [2.1, 3.71, 0.64], "Zn96": [5.27, 7.19, 9.94], "Zn98": [9.03, 9.45, 2.27], "Zn102": [2.28, 1.23, 9.29], "Sn105": [9.7, 1.32, 0.84]}}, {"charge": "−1", "unpaired_electrons": 0, "carriers": "on or beside the defect", "formation_energy_in_r2scan_ev": 2.97, "correction_included_in_hse06_ev": 0.1, "bonds_of_the_added_Sn": "O at 2.00, O at 2.12, O at 2.15, Ga at 2.88 Å", "other_minima": [{"uncorrected_energy_over_this_in_hse06_ev": 1.02, "unpaired_electrons": 2, "carriers": "some away from the defect"}], "unpaired_electrons_tried_in_either_method": [0, 2], "starts": {"HSE06": 3, "r²SCAN": 44}, "largest_force_ev_per_angstrom": 0.025, "relaxed_positions_of_atoms_that_moved_over_0.15_angstrom": {"Ga3": [10.41, 3.8, 10.57], "Ga5": [3.75, 9.77, 0.34], "Ga6": [1.91, 6.44, 10.02], "Ga8": [7.98, 7.52, -0.14], "Ga12": [-0.43, 6.53, 0.59], "Ga15": [5.14, 1.27, 7.92], "In16": [8.37, 1.66, 8.41], "In17": [2.76, 9.14, 8.24], "In18": [6.37, 4.65, 12.19], "In21": [1.59, 0.85, 2.19], "In23": [7.45, 4.66, 9.06], "In24": [11.3, 9.25, 10.38], "In25": [0.96, 8.15, 2.68], "In26": [9.15, 5.79, 3.32], "In27": [4.2, 5.9, 7.2], "In29": [4.02, 2.88, 3.21], "O30": [9.7, 7.75, 10.31], "O31": [3.53, 2.43, 10.53], "O32": [10.89, 5.17, 7.06], "O34": [10.32, 4.74, 1.39], "O40": [9.1, 10.93, 9.8], "O41": [10.57, 10.21, 1.22], "O42": [1.72, 2.6, 7.66], "O43": [3.77, 7.86, 6.91], "O46": [2.14, 10.6, 0.23], "O49": [2.7, 4.95, 6.02], "O51": [1.86, 9.85, 3.22], "O54": [2.14, 6.55, 3.12], "O55": [0.21, 5.59, -0.97], "O57": [3.64, 8.31, 9.99], "O59": [10.7, 1.59, 3.19], "O61": [0.68, 7.93, 4.96], "O62": [8.0, 5.62, 10.96], "O63": [6.54, 0.9, 9.06], "O64": [1.22, 7.71, 8.83], "O66": [0.92, 2.77, -0.52], "O67": [3.73, 0.93, 2.56], "O68": [2.04, 2.99, 2.32], "O71": [7.5, 3.29, 7.41], "O73": [10.62, 2.47, 5.74], "O75": [0.99, 10.4, 8.74], "O76": [4.6, 3.08, 7.85], "O77": [9.01, 3.3, 9.56], "O80": [6.93, 8.36, 9.54], "O82": [2.84, 2.19, 4.96], "O85": [9.95, 7.39, 2.21], "O88": [1.22, 7.59, 0.6], "O89": [5.29, 10.71, 0.23], "Zn91": [10.29, 6.78, 8.31], "Zn93": [0.27, 3.52, 2.88], "Zn94": [2.25, 3.65, 0.56], "Zn95": [10.47, 10.31, 7.44], "Zn96": [5.26, 7.3, 9.99], "Zn97": [4.01, 3.15, 6.08], "Zn98": [9.01, 9.52, 2.27], "Zn102": [2.12, 1.41, 9.36], "Zn103": [5.23, 1.92, 0.32], "Sn105": [9.7, 1.35, 0.75]}}]}